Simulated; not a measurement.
{"property": "how strain changes a point defect's energies", "host": "zinc-blende CdTe", "formula": "CdTe", "defect": "Na on a site of Cd paired with Na on a site of Cd", "symbol": "Na_Cd–Na_Cd", "method": "Plane-wave PAW DFT, in a supercell of 256 sites with one k-point away from Γ, Gaussian smearing of 0.01 eV and no symmetry, at 0 K and without vibrations, dispersion or spin–orbit coupling. Each charge starts from its own lowest site, structure and spin, which a search of many sites, rebonded shapes and random moves had found in r²SCAN and HSE06, without strain and with an older build. Other low shapes or spins were tried again here, and any that came lower was taken. HSE06 relaxed the atoms to 0.005 eV/Å without strain, and to 0.01 at each strain of the series. DD-r²SCAN and r²SCAN each moved the atoms again, without strain. Each method has its own lattice and elastic constants, and its cutoff's middle is 390 eV in HSE06, 450 eV in DD-r²SCAN and 450 eV in r²SCAN. DD-r²SCAN is a dielectric-dependent global hybrid on r²SCAN, whose 13.3% of exact exchange is the inverse of r²SCAN's optical permittivity. Each relaxed cell was searched for lower electronic states. A strained one starts from the unstrained structure and magnetic order, so another form may come lower under strain. Dipoles come from the stress less the perfect supercell's, averaged over the defect's own symmetry. Charged formation energies have Kumagai and Oba's correction, with r²SCAN's static permittivity and its slope in the strain. Their dipoles take the band edge's own slope, in place of the program's estimated offset.", "known_error": "Against measurements, and as a share of their mean size, HSE06 missed the volumes of 12 dopants in Si, Ge, GaAs and diamond by 20% on average, the pressure shifts of 16 levels in Si, Ge, GaAs and InP by 19%, and the traceless dipoles of 6 defects in Si and diamond by 26%, with every clear sign right. Most of those levels' shifts are largely the band's own. No other host was checked, and so no oxide or nitride.", "definitions": "Strain and stress are positive in tension. The conventional cell's a lies along x and its b in the plane of x and y, and tensors are listed as xx, yy, zz, yz, xz and xy. The elastic dipole is minus the formation energy's slope in the strain, with the atoms' chemical potentials fixed. The relaxation volume is that energy's slope in the pressure, where 1 Å³ is 6.24 meV/GPa. It's the crystal's change of volume at a fixed number of sites. An atom's listed neighbours are only its nearest, and may leave out bonds that are over about a tenth longer. A charged defect's values depend on where its electrons go, and have the Fermi level tied to the valence band's top unless they name the conduction band. Where a strain splits either edge, dipoles and slopes take its mean, while the series takes the highest valence state and the lowest conduction one. Under biaxial strain the crystal is a film on the named plane with a free face, and under uniaxial stress a bar along the named direction with free sides, both by linear elasticity. Slopes are for the printed orientation under each equivalent plane or direction. The series takes at each sign the one that lowers the energy most, as if the defect could turn. Each charge is oriented and turned by itself, so the difference of two charges' printed slopes needn't be a level's.", "notes": ["At the charge -2: In the search this pair lay above its separated parts at every Fermi level, so it isn't bound, and would last only while they can't move."], "host_crystal": {"space_group": "F-43m", "a_b_c_Å": {"HSE06": [6.564, 6.564, 6.564], "DD-r²SCAN": [6.542, 6.542, 6.542], "r²SCAN": [6.557, 6.557, 6.557]}, "volume_per_atom_Å3": {"HSE06": 35.35, "DD-r²SCAN": 34.99, "r²SCAN": 35.25}, "bulk_modulus_GPa": {"HSE06": 40, "DD-r²SCAN": 42, "r²SCAN": 40}, "elastic_constants_in_HSE06_GPa": {"C11": 52, "C12": 33, "C44": 20}, "band_gap_eV": {"HSE06": 1.5, "DD-r²SCAN": 1.83, "r²SCAN": 1.17}, "gap_under_pressure_meV_per_GPa": {"HSE06": 86.0, "DD-r²SCAN": 83.7, "r²SCAN": 79.7}, "dipole_to_add_per_unit_charge_for_the_conduction_band_in_HSE06_eV": [3.4, 3.4, 3.4, 0.0, 0.0, 0.0]}, "states": [{"charge": 0, "net_spin_μB": 0, "structure_in_HSE06": {"point_group_within_0.04_Å": "m", "in_words": "One Na lies between the sites, with 5 Te at 3.12 to 3.30 Å and 2 Cd at 3.44 Å. One Na lies between the sites, with 3 Te at 2.97 to 3.01 Å and 3 Cd at 3.31 to 3.33 Å. A site of Cd, which in the perfect crystal has 4 neighbours at a mean 2.84 Å, is empty, with 1 Te at 2.21 Å, 1 Te at 2.38 Å and 2 Te at 2.74 Å from its middle. A site of Cd, which in the perfect crystal has 4 neighbours at a mean 2.84 Å, is empty, with 3 Te at 2.83 to 2.94 Å and 1 Te at 3.76 Å from its middle. The host's other largest moves are Te by 0.96 Å, Te by 0.96 Å and Cd by 0.64 Å.", "nearest_atoms_Å": ["Na -0.70 0.49 -0.69", "Na 2.11 0.65 2.11", "Te -3.31 -2.31 -3.31", "Te -1.35 -2.49 -1.35", "Te -0.75 1.05 -3.87", "Te -3.87 1.05 -0.75", "Te 2.54 -2.25 2.54", "Te 2.53 1.17 -0.83", "Te -0.83 1.17 2.53", "Cd 0.75 2.79 4.24", "Cd 4.24 2.79 0.75", "Cd 4.24 -0.76 4.24", "Cd 0.98 2.84 -2.56", "Cd -2.56 2.84 0.98", "Cd -5.96 -0.13 -5.96"]}, "Bader_charges_and_volumes_in_HSE06": "Na +0.85 e and 10.8 Å³; Na +0.83 e and 10.1 Å³; the perfect host's Cd +0.63 e and 24.9 Å³; the perfect host's Te -0.63 e and 45.7 Å³", "elastic_dipole_eV": {"HSE06": [0.2, 4.7, 0.2, -1.2, -3.3, -1.2], "DD-r²SCAN": [-0.5, 4.0, -0.5, -1.0, -3.7, -1.0], "r²SCAN": [-0.9, 3.5, -0.9, -0.9, -3.6, -0.9]}, "relaxation_volume_Å3": {"HSE06": 6.8, "DD-r²SCAN": 3.8, "r²SCAN": 2.3}, "slopes_of_the_formation_energy": {"meV_per_%_of_biaxial_strain": {"(0 0 1), (1 0 0)": {"HSE06": -46, "DD-r²SCAN": -42, "r²SCAN": -38}, "(0 1 0)": {"HSE06": 58, "DD-r²SCAN": 64, "r²SCAN": 65}}, "meV_per_%_of_strain_under_uniaxial_stress": {"[1 1 0], [0 1 1]": {"HSE06": -10, "DD-r²SCAN": -11, "r²SCAN": -10}, "[1 -1 0], [0 1 -1]": {"HSE06": -36, "DD-r²SCAN": -31, "r²SCAN": -28}, "[1 0 -1]": {"HSE06": -5, "DD-r²SCAN": -5, "r²SCAN": -3}, "[1 0 1]": {"HSE06": 62, "DD-r²SCAN": 69, "r²SCAN": 68}}}}, {"charge": -2, "net_spin_μB": 0, "structure_in_HSE06": {"point_group_within_0.04_Å": "mm2", "in_words": "One Na has 4 Te at 2.92 to 2.98 Å, and lies on a site of Cd, which in the perfect crystal has 4 neighbours at a mean 2.84 Å. A second has the same distances.", "nearest_atoms_Å": ["Na 0.00 1.64 1.64", "Na 0.00 -1.64 -1.64", "Te -1.78 0.00 0.00", "Te 1.73 -3.34 0.08", "Te 1.73 3.34 -0.08", "Te 1.73 -0.08 3.34", "Te -1.71 3.36 3.36", "Te -1.71 -3.36 -3.36", "Te 1.73 0.08 -3.34"]}, "Bader_charges_and_volumes_in_HSE06": "Na +0.81 e and 10.5 Å³; Na +0.81 e and 10.5 Å³", "elastic_dipole_eV": {"HSE06": [4.8, 4.1, 4.1, -0.4, 0.0, 0.0], "DD-r²SCAN": [4.7, 4.1, 4.1, -0.4, 0.0, 0.0], "r²SCAN": [4.5, 3.9, 3.9, -0.4, 0.0, 0.0]}, "relaxation_volume_Å3": {"HSE06": 17.7, "DD-r²SCAN": 16.5, "r²SCAN": 16.2}, "relaxation_volume_with_the_Fermi_level_at_the_conduction_band_Å3": {"HSE06": -9.9, "DD-r²SCAN": -10.3, "r²SCAN": -9.3}, "slopes_of_the_formation_energy": {"meV_per_%_of_biaxial_strain": {"(0 0 1), (0 1 0)": {"HSE06": -36, "DD-r²SCAN": -34, "r²SCAN": -32}, "(1 0 0)": {"HSE06": -21, "DD-r²SCAN": -18, "r²SCAN": -17}}, "meV_per_%_of_strain_under_uniaxial_stress": {"[1 1 0], [1 -1 0], [1 0 -1], [1 0 1]": {"HSE06": -18, "DD-r²SCAN": -17, "r²SCAN": -16}, "[0 1 1]": {"HSE06": -6, "DD-r²SCAN": -5, "r²SCAN": -4}, "[0 1 -1]": {"HSE06": -14, "DD-r²SCAN": -13, "r²SCAN": -13}}}}], "levels": [{"transition": "(0/-2)", "above_the_valence_band_eV": {"HSE06": 0.62, "DD-r²SCAN": 0.67, "r²SCAN": 0.36}, "growth_of_its_distance_from_the_valence_band_meV_per_GPa": {"HSE06": 34, "DD-r²SCAN": 40, "r²SCAN": 44}, "growth_of_its_distance_from_the_conduction_band_meV_per_GPa": {"HSE06": 52, "DD-r²SCAN": 44, "r²SCAN": 36}}], "agreement_of_the_methods": "Each of the defect's volumes and slopes has 3 methods. Of the 14 that aren't close to zero, they agree on every sign, and their range is a median 12% of the largest size. They agree on the order of the charges' volumes.", "series_in_HSE06": {"hydrostatic_pressure": {"volume_change_%": [-1.5, 0.0, 1.5], "pressure_GPa": [0.61, 0.0, -0.57], "band_gap_eV": [1.552, 1.501, 1.45], "charge_0": {"change_in_formation_energy_meV": [13, 0, -36], "mean_distance_from_Na_to_its_5_nearest_Te_Å": [3.202, 3.232, 3.265], "mean_distance_from_Na_to_its_3_nearest_Te_Å": [2.994, 2.996, 2.993]}, "charge_-2": {"change_in_formation_energy_meV": [62, 0, -69], "mean_distance_from_Na_to_its_4_nearest_Te_Å": [2.937, 2.961, 2.986]}, "(0/-2)_above_the_valence_band_eV": [0.64, 0.616, 0.6]}, "biaxial_strain_on_(0 0 1)_unless_another_is_named": {"strain_%": [-2.0, -1.0, 0.0, 1.0, 2.0], "stress_GPa": [-0.88, -0.43, 0.0, 0.41, 0.79], "volume_change_per_unit_strain": 0.7, "band_gap_eV": [1.487, 1.497, 1.501, 1.427, 1.356], "rise_of_the_valence_top_beyond_its_mean_slope_meV": [56, 27, 0, 48, 92], "what_spin–orbit_coupling_would_add_to_that_rise_meV": [2, 1, 0, -23, -43], "charge_0": {"plane": ["(0 1 0)", "(0 1 0)", null, "(0 0 1)", "(0 0 1)"], "change_in_formation_energy_meV": [-144, -65, 0, -52, -116], "mean_distance_from_Na_to_its_5_nearest_Te_Å": [3.186, 3.208, 3.232, 3.244, 3.256], "mean_distance_from_Na_to_its_3_nearest_Te_Å": [2.997, 2.996, 2.996, 2.996, 2.998]}, "charge_-2": {"plane": ["(1 0 0)", "(1 0 0)", null, "(0 0 1)", "(0 0 1)"], "change_in_formation_energy_meV": [-91, -38, 0, -137, -275], "mean_distance_from_Na_to_its_4_nearest_Te_Å": [2.944, 2.952, 2.961, 2.973, 2.986]}, "(0/-2)_above_the_valence_band_eV": [0.643, 0.629, 0.616, 0.573, 0.536]}, "uniaxial_stress_along_[1 1 0]_unless_another_is_named": {"strain_%": [-1.0, 0.0, 1.0], "stress_GPa": [-0.42, 0.0, 0.41], "volume_change_per_unit_strain": 0.35, "band_gap_eV": [1.472, 1.501, 1.464], "rise_of_the_valence_top_beyond_its_mean_slope_meV": [40, 0, 24], "what_spin–orbit_coupling_would_add_to_that_rise_meV": [-18, 0, -5], "charge_0": {"direction": ["[1 0 1]", null, "[1 -1 0]"], "change_in_formation_energy_meV": [-65, 0, -40], "mean_distance_from_Na_to_its_5_nearest_Te_Å": [3.222, 3.232, 3.235], "mean_distance_from_Na_to_its_3_nearest_Te_Å": [3.001, 2.996, 2.995]}, "charge_-2": {"direction": ["[0 1 1]", null, "[1 1 0]"], "change_in_formation_energy_meV": [-76, 0, -68], "mean_distance_from_Na_to_its_4_nearest_Te_Å": [2.958, 2.961, 2.968]}, "(0/-2)_above_the_valence_band_eV": [0.61, 0.616, 0.602]}}, "run_times": ["r²SCAN relaxation and search for lower states of the perfect supercell, in the DFT code (256 atoms): 874 s on 32 vCPUs (Intel Xeon).", "r²SCAN relaxation, in the DFT code, 2 runs (256 atoms): 329 to 348 s each on 32 vCPUs (AMD EPYC 9755, Intel Xeon 6975P-C).", "HSE06 relaxation and search for lower states of the perfect supercell, in the DFT code (256 atoms): 171 s on one H100.", "HSE06 relaxation and search for lower states, in the DFT code, 2 runs (256 atoms): 171 to 174 s each on one H100.", "HSE06 relaxations and searches for lower states under strain of the perfect supercell, in the DFT code, 8 runs (256 atoms): 313 to 651 s each on one H100.", "HSE06 relaxations and searches for lower states under strain, in the DFT code, 2 runs (256 atoms): 1,252 to 1,279 s each on one H100.", "DD-r²SCAN relaxation and search for lower states of the perfect supercell, in the DFT code (256 atoms): 246 s on one H100.", "DD-r²SCAN relaxation and search for lower states, in the DFT code, 2 runs (256 atoms): 249 to 259 s each on one H100.", "r²SCAN relaxation and search for lower states, in the DFT code, 2 runs (256 atoms): 782 to 797 s each on 32 vCPUs (AMD EPYC 9755, Intel Xeon 6975P-C)."]}